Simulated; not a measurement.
{"material": "amorphous Sn₅₇In₃₂Ga₁₁ oxide", "family": "amorphous oxide semiconductors", "design": {"base": "Sn", "second": "Ga", "second_percent": 11, "third": "In", "third_percent": 32, "fourth": null, "fourth_percent": 0}, "nominal_atomic_percent": {"Ga": 3.95, "In": 11.49, "O": 64.09, "Sn": 20.47}, "method": "One cell of this glass, which learned potentials quenched from the melt and DFT then relaxed. One cell's values scatter about the glass's. Springs kept the hot anions from pairing. So fast a quench leaves more disorder than a real glass has, and the composition may really crystallise or unmix. VASP then calculated the cells in r²SCAN+rVV10 at one k-point, without spin. A cell counts as relaxed if no force is over 0.15 eV/Å. A learned potential proposes how the ions follow a strain or a field, and directions in which it slides are pinned. That can leave one cell's modulus a fifth too high. The moduli are Voigt's averages, an upper bound. Neighbours are counted within 1.32 times the cation's usual distance to its three nearest anions, and their means are over the cations. The mean bond length averages each kind of bond's median. The formation energy is from the elements' crystals and molecules, whose runs had their own cutoff and k-meshes, with no correction. The electrons' responses are plain r²SCAN's. ε∞ is from our DFT code, by perturbation theory on a 3×3×3 mesh, with the cells as VASP had relaxed them. The ions' part of κ is VASP's, with Born charges from a finite field at one k-point. The spectrum is VASP's, of independent electrons on a 3×3×3 mesh, with the empty bands raised by HSE06's shift. Tauc's line is fitted where α is 30,000 to 200,000 per cm, and no gap is given where it ends well below the cells' lowest transitions. The index is at 633 nm, from our DFT code's ε∞, with that spectrum's dispersion.", "check_against_measurements": {"summary": "Against measurements on dense films and bulk glasses of oxides and oxynitrides, this method's mean error, and its root-mean-square error in a change, were: density 1% low and 5% (45 cases); Young's modulus 18% low and 21% (29 cases); index 1% high and 3% (34 cases); dielectric constant κ 3% low and 37% (76 cases); Tauc gap 13% low and 23% (31 cases, and 1 with no value). Over amorphous materials of all sorts, they were 1% high and 2% for 50 bond lengths, and 1% high and 13% for 53 coordination numbers. No formation energy or thermal conductivity was compared. Those cases had ε∞ from VASP's finite field at one k-point, so the index and κ with our DFT code's ε∞ haven't been compared with measurements.", "properties": {"density": {"bar": "met", "least_change_taken_as_resolved": "12%"}, "Young's modulus": {"bar": "missed, with an error in a change of 21% (23% among films), against a bar of 11% and 64% for predicting no change", "least_change_taken_as_resolved": "26%"}, "refractive index": {"bar": "missed, with an error in a change of 4.1% among films, against a bar of 3.5% and 19% for predicting no change", "least_change_taken_as_resolved": "7%"}, "dielectric constant κ": {"bar": "missed, with an error in a change of 37% (45% among films), against a bar of 15% and 90% for predicting no change", "least_change_taken_as_resolved": "57%"}, "mean bond length": {"bar": "missed, with an error in a change of 2.7% among films, against a bar of 2% and 22% for predicting no change", "least_change_taken_as_resolved": "4%"}, "mean coordination number": {"bar": "missed, with an error in a change of 13% (15% among films), against a bar of 10% and 69% for predicting no change", "least_change_taken_as_resolved": "17%"}}}, "atoms_in_the_cell": {"Ga": 4, "In": 12, "O": 66, "Sn": 21}, "density_g_per_cm3": 6.547, "youngs_modulus_gpa": 113.073, "mean_coordination": 5.595, "mean_bond_length_angstrom": 2.075, "formation_energy_ev_per_atom": -1.78, "static_dielectric_constant": 15.994, "refractive_index": 2.143, "bulk_modulus_gpa": 108.946, "shear_modulus_gpa": 42.604, "electronic_dielectric_constant": 4.338, "hse06_gap_between_levels_at_gamma_ev": 1.866, "failures": [], "structure_from_the_learned_potential": {"cubic_cell_side_angstrom": 10.989, "positions_angstrom": {"Ga": [[5.204, 7.402, 0.559], [6.751, 4.526, 0.737], [6.032, 7.593, 4.807], [0.695, 8.872, 6.657]], "In": [[2.921, 5.938, 6.381], [8.559, 1.792, 0.388], [4.642, 5.485, 3.09], [9.704, 4.05, 5.048], [2.352, 8.307, 1.562], [0.272, 4.881, 0.849], [3.255, 3.374, 0.225], [5.38, 5.86, 9.146], [5.604, 2.013, 9.132], [0.531, 2.153, 9.615], [2.104, 3.347, 3.721], [8.365, 9.931, 6.388]], "O": [[10.388, 2.003, 5.26], [8.016, 3.84, 6.47], [4.669, 6.633, 7.333], [4.542, 1.622, 0.975], [6.898, 8.146, 3.303], [3.722, 2.796, 9.213], [2.683, 9.301, 10.717], [6.132, 4.123, 8.169], [9.362, 5.955, 1.303], [4.407, 0.613, 4.118], [10.551, 10.664, 7.214], [2.815, 5.596, 4.234], [0.674, 8.756, 8.625], [8.458, 5.835, 4.709], [2.055, 1.208, 0.046], [10.188, 7.486, 3.737], [0.367, 4.668, 3.922], [1.828, 3.741, 1.685], [9.808, 8.378, 6.755], [5.855, 9.133, 0.648], [4.939, 1.756, 7.105], [10.417, 0.452, 10.277], [6.962, 2.772, 1.397], [9.503, 10.24, 4.432], [1.616, 10.316, 5.608], [4.125, 4.149, 6.214], [5.053, 4.497, 10.94], [7.619, 10.899, 0.349], [3.92, 6.983, 10.247], [1.635, 1.488, 7.965], [8.177, 6.005, 8.367], [7.242, 7.948, 6.188], [1.702, 4.199, 7.04], [8.777, 8.518, 10.039], [2.026, 6.37, 8.339], [8.189, 4.468, 10.498], [6.078, 2.624, 4.625], [1.4, 4.042, 10.045], [10.17, 3.396, 8.517], [2.322, 2.077, 5.432], [6.097, 10.233, 6.705], [1.377, 7.339, 5.797], [5.757, 5.764, 4.849], [1.503, 1.066, 3.072], [6.71, 5.565, 2.278], [9.62, 0.537, 2.17], [8.211, 10.445, 8.462], [3.167, 9.195, 7.733], [3.502, 10.079, 2.058], [10.344, 5.436, 6.705], [6.687, 6.554, 10.783], [6.903, 0.421, 3.127], [8.723, 3.064, 3.494], [10.504, 2.626, 0.62], [8.825, 8.628, 1.849], [5.96, 8.33, 8.865], [0.542, 9.81, 1.333], [1.195, 6.617, 1.852], [5.148, 0.019, 9.746], [7.628, 2.107, 9.421], [4.495, 8.466, 5.183], [7.812, 0.842, 5.688], [1.535, 8.819, 3.497], [10.658, 6.041, 9.994], [4.181, 7.187, 2.038], [4.187, 3.494, 2.848]], "Sn": [[0.493, 5.048, 8.408], [3.109, 2.758, 7.257], [5.789, 0.818, 5.575], [7.211, 9.777, 2.01], [6.877, 9.77, 9.822], [8.909, 1.204, 4.007], [3.72, 10.959, 0.228], [0.476, 0.867, 1.317], [8.74, 6.52, 10.361], [1.039, 6.594, 3.906], [2.536, 8.057, 9.184], [8.382, 6.697, 2.874], [6.078, 4.142, 6.011], [0.737, 1.014, 6.255], [5.571, 2.035, 2.681], [8.205, 3.855, 8.523], [8.808, 6.689, 6.536], [2.681, 10.561, 3.857], [10.054, 9.866, 9.106], [4.964, 8.66, 7.155], [10.433, 9.314, 2.911]]}}, "structure_relaxed_by_dft": {"cubic_cell_side_angstrom": 10.97, "positions_angstrom": {"Ga": [[5.199, 7.389, 0.571], [6.738, 4.521, 0.739], [6.004, 7.605, 4.783], [0.701, 8.849, 6.644]], "In": [[2.918, 5.923, 6.37], [8.544, 1.809, 0.384], [4.623, 5.465, 3.08], [9.688, 4.044, 5.041], [2.346, 8.284, 1.552], [0.262, 4.858, 0.858], [3.243, 3.367, 0.234], [5.354, 5.849, 9.131], [5.596, 2.016, 9.129], [0.535, 2.147, 9.597], [2.095, 3.328, 3.722], [8.353, 9.92, 6.371]], "O": [[10.391, 1.999, 5.227], [8.004, 3.832, 6.458], [4.67, 6.625, 7.31], [4.543, 1.615, 0.969], [6.89, 8.157, 3.289], [3.717, 2.81, 9.202], [2.662, 9.301, 10.692], [6.127, 4.127, 8.161], [9.34, 5.934, 1.307], [4.416, 0.602, 4.11], [10.513, 10.67, 7.214], [2.808, 5.57, 4.227], [0.667, 8.743, 8.614], [8.434, 5.826, 4.707], [2.055, 1.198, 0.046], [10.166, 7.467, 3.734], [0.355, 4.656, 3.902], [1.814, 3.711, 1.691], [9.794, 8.365, 6.737], [5.847, 9.126, 0.648], [4.934, 1.747, 7.106], [10.398, 0.447, 10.267], [6.943, 2.766, 1.392], [9.486, 10.216, 4.427], [1.606, 10.287, 5.6], [4.121, 4.142, 6.213], [5.028, 4.502, 10.934], [7.619, 10.891, 0.341], [3.906, 6.983, 10.234], [1.641, 1.469, 7.958], [8.176, 5.994, 8.355], [7.224, 7.941, 6.171], [1.695, 4.179, 7.026], [8.758, 8.503, 10.021], [2.02, 6.363, 8.319], [8.184, 4.447, 10.482], [6.07, 2.634, 4.619], [1.402, 4.042, 10.029], [10.155, 3.387, 8.501], [2.331, 2.057, 5.426], [6.085, 10.218, 6.685], [1.377, 7.316, 5.785], [5.732, 5.77, 4.837], [1.519, 1.033, 3.072], [6.688, 5.577, 2.275], [9.609, 0.535, 2.172], [8.187, 10.425, 8.438], [3.154, 9.177, 7.713], [3.518, 10.049, 2.057], [10.332, 5.43, 6.689], [6.678, 6.536, 10.76], [6.904, 0.429, 3.119], [8.702, 3.071, 3.48], [10.488, 2.626, 0.621], [8.823, 8.612, 1.833], [5.949, 8.312, 8.848], [0.54, 9.782, 1.324], [1.187, 6.593, 1.84], [5.131, 0.018, 9.721], [7.625, 2.089, 9.39], [4.463, 8.496, 5.157], [7.804, 0.854, 5.68], [1.541, 8.783, 3.493], [10.642, 6.038, 9.978], [4.159, 7.176, 2.045], [4.172, 3.476, 2.849]], "Sn": [[0.494, 5.04, 8.396], [3.107, 2.747, 7.25], [5.787, 0.831, 5.571], [7.214, 9.772, 1.997], [6.857, 9.761, 9.8], [8.895, 1.212, 3.995], [3.72, 10.934, 0.233], [0.479, 0.862, 1.32], [8.729, 6.512, 10.348], [1.039, 6.575, 3.898], [2.521, 8.049, 9.172], [8.366, 6.688, 2.875], [6.072, 4.154, 5.995], [0.737, 1.007, 6.248], [5.559, 2.03, 2.68], [8.195, 3.844, 8.508], [8.79, 6.68, 6.528], [2.704, 10.507, 3.866], [10.028, 9.856, 9.093], [4.958, 8.649, 7.139], [10.421, 9.296, 2.912]]}}, "run_times": ["r²SCAN response to a field in our DFT code, 4 runs (103 atoms): 31 to 38 s each on one H100."]}